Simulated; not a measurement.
{"formula": "Sr3Ga2O6", "space_group": "I4/mmm", "property": "point defect", "of": {"defect": "Si on Ga's site"}, "method": {"name": "DD-RSH-CAM supercell at one k-point, with the atoms held where r²SCAN left them after a search in PBEsol, and corrected for its size", "program": "VASP 6.6.1, with our DFT code for the band gap and the permittivities, and pydefect 0.10.1 for the correction", "known_error": "Seventeen donors' levels were 0.19 eV from measured ones on average, but the six deeper than 0.1 eV were 0.4 off and the worst 1.7."}, "notes": ["Charges from +1 to −1 were calculated, in a supercell of 99 atoms whose images lie 11.6 Å apart. There, at one mean-value k-point, away from Γ, VASP relaxed ten defect structures with PBEsol, and then, with r²SCAN, the best at each charge that the defect held. A relaxation stops, often at its first step in the second functional, once it is predicted to gain under 4 meV more in the first or 8 meV in the second, and that gain is counted. One that runs out of steps may have up to 50 meV left. The size correction (after Kumagai and Oba) uses a static permittivity of 11.2 to 17.3 by axis.", "Only the nearest neighbours are listed, so longer bonds may be left out.", "The remaining notes are on the crystal's structure and ground state.", "The gap in r²SCAN is typically 20 to 30% too narrow, by our tests."], "caution": "Some of these results are doubtful; see the notes after them.", "values": {"host_band_gap_eV": 4.33, "stable_charges": [1, 0], "transition_levels": [{"charges": "+1/0", "above_valence_band_eV": 4.31, "below_conduction_band_eV": 0.02, "kind": "shallow donor"}]}, "structure": {"cell": {"a": 3.851, "c": 20.169}, "sites": [["Sr", "2a", 0, 0, 0], ["Sr", "4e", 0, 0, 0.1816], ["Ga", "4e", 0, 0, 0.3962], ["O", "4e", 0, 0, 0.3037], ["O", "8g", 0, 0.5, 0.0845]], "relaxed_in": "r²SCAN", "starting_structure": "a calculated one from the Open Quantum Materials Database"}, "ground_state": {"method": "r²SCAN", "program": "our DFT code", "energy_above_hull_meV_per_atom": 16, "magnetic_order": "none"}, "notes_on_the_results": {"notes": ["VASP then ran DD-RSH-CAM on two of the defect's structures and on the perfect cell, with the atoms held. Those are the states that were stable in r²SCAN or might become so, and the hybrid hasn't tested any other charge. The valence-band top is the perfect cell's highest level, moved by r²SCAN's step from its k-point to the true top, and the gap of 4.3 eV is DD-RSH-CAM's by our DFT code. DD-RSH-CAM's share of exact exchange falls from 100% at short range to 26% at long range, which is the inverse of the crystal's electronic permittivity, and is half way between at 0.3 Å.", "As the Fermi level rises through the gap, the defect's charge goes from +1 to 0. (+1/0) is shallow: no deeper state of its electron was found, and a hydrogen-like model with a calculated band mass of 0.39 free-electron masses binds it by roughly 0.024 eV. No negative state was found to be stable in the gap.", "Counting from the valence-band top, the study from r²SCAN's energies, in HSE06's gap of 2.8 eV, has (+1/0) shallow, about 0.024 eV from the conduction-band bottom by a hydrogen-like model.", "At a charge of +1, it has 5 O at 1.68 to 1.79 Å, where Ga had 5 O at 1.87 to 1.96 Å.", "In DD-RSH-CAM some of the charge is in a band at a charge of 0, so that state is left out.", "At a charge of −1 the extra electrons spread widely from each of the search's usual starting structures that settled in PBEsol, whose conduction band lies too low. So four distorted starting structures were relaxed again at a k-point where that band lies 0.78 eV higher. None gave a settled structure with those electrons localised in the gap. A DX centre isn't ruled out.", "These further numbers aren't settled. A state at a charge of 0 isn't counted, since some of the charge is in a band. If it is counted, then by DD-RSH-CAM's own states, at +1 and 0, (+1/0) lies 0.25 eV below the conduction-band bottom. The energy of so spread an electron depends on the cell. At its one k-point, the perfect crystal's lowest empty level lies 0.37 eV above the conduction-band bottom, and the electron gains up to 0.42 eV by exchange with itself.", "A shallow level's depth isn't the hybrid's own, since the model takes its mass and permittivity from the study in r²SCAN. In our tests on nine oxides of Zn, Cd or main-group metals, DD-RSH-CAM's gap was always wider than the measured one, by 0.7 eV on average. So this gap may be too wide, and levels may lie nearer one edge or both than is given."]}, "run_times": {"this_property": ["Our DFT code, r²SCAN DFPT permittivity and Born charges with their ground state (11 atoms, 100 k-points, further k-points of its own for the field's response): 11 s on 16 vCPUs (AMD EPYC).", "Our DFT code, RPA@r²SCAN dielectric matrix at one q-point with its ground state (11 atoms, 9 k-points, 1,342 empty bands, 150 eV screening cutoff): 22 s on 16 vCPUs (AMD EPYC).", "Our DFT code, DD-RSH-CAM single point (11 atoms, 72 k-points): 24 s on 16 vCPUs (AMD EPYC).", "Our DFT code, DD-RSH-CAM's screened stand-in single point with band energies (11 atoms, 72 k-points, bands at 1 k-point): 26 s on 16 vCPUs (AMD EPYC).", "Our DFT code, r²SCAN single point (11 atoms, 72 k-points): 7 s on 4 vCPUs (AMD EPYC).", "Our DFT code, HSE06 single point with band energies (11 atoms, 72 k-points, bands at 1 k-point): 27 s on 16 vCPUs (AMD EPYC).", "Our DFT code, r²SCAN single point with band energies (11 atoms, 144 k-points, bands at 4 k-points): 6 s on 4 vCPUs (AMD EPYC).", "Our DFT code, r²SCAN DFPT Γ-point phonons, permittivity and Born charges with their ground state (11 atoms, 100 k-points, further k-points of its own for the field's response): 22 s on 16 vCPUs (AMD EPYC).", "pydefect, finite-size charge corrections, 10 runs: 2 to 3 s each on 4 vCPUs, summing to 21 s.", "Its runs, timed or not, include those on the perfect crystal, and the semilocal search for the defect's structures."]}}